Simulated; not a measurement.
{"formula": "HfZn2", "space_group": "Fd-3m", "property": "relaxed structure and ground state", "method": {"name": "vdW-DF-cx", "program": "VASP 6.6.1", "in_general": "The crystal is relaxed with density functional theory in VASP, a plane-wave PAW code, using vdW-DF-cx, a nonlocal van der Waals functional, with spin. DFT starts from a learned potential's guess (PET-MAD or PET-OMat) where that lies near the starting structure, and from the starting structure too where the guess goes far. A few collinear magnetic orders are tried wherever a moment survives, and the relaxation keeps the starting symmetry unless such an order lowers it. All this is at 0 K, for perfectly ordered crystals, without zero-point energy, spin–orbit coupling or a Hubbard U. VASP gives the energies, forces and stresses, and our own optimiser moves the atoms and the cell, with the stress corrected for the finite cutoff."}, "caution": "Some of these results are doubtful; see the notes after them.", "structure": {"origin_choice": 2, "cell": {"a": 7.242}, "sites": [["Hf", "8a", 0.125, 0.125, 0.125], ["Zn", "16d", 0.5, 0.5, 0.5]], "relaxed_in": "vdW-DF-cx", "starting_structure": "a measured one from the Crystallography Open Database", "before_relaxation": {"space_group": "Fd-3m", "origin_choice": 2, "cell": {"a": 7.32}, "sites": [["Hf", "8a", 0.125, 0.125, 0.125], ["Zn", "16d", 0.5, 0.5, 0.5]]}}, "values": {"volume_Å3_per_atom": 15.83, "density_g_per_cm3": 10.82, "formation_energy_eV_per_atom": -0.239, "band_gap_eV": 0.0, "magnetic_order": "ferromagnetic", "net_spin_moment_μB_per_formula_unit": 0.65, "largest_atomic_spin_moment_μB": 0.35}, "measured": ["Measured at an unlisted temperature: a = 7.320 Å (Zeitschrift für Naturforschung B 36, 1547, 1981; COD 7221109). The relaxed volume is 3.2% smaller."], "notes_on_the_results": {"notes": ["Relaxed HfZn₂: space group Fd-3m, 6 atoms in the primitive cell, 15.83 Å³ per atom, 10.82 g/cm³", "Neighbours: Hf has 12 Zn at 3.00 Å and 4 Hf at 3.14 Å. Zn has 6 Zn at 2.56 Å and 6 Hf at 3.00 Å [icosahedron].", "Formation energy: −0.239 eV per atom, from hcp Hf (space group P6_3/mmc) and hcp Zn (space group P6_3/mmc).", "Magnetism: ferromagnetic, with a net moment of 0.65 μB per formula unit (μ₀M = 0.159 T). The moments within atomic spheres, whose radii are about 0.4 of each atom's shortest bond and so grow with it, are Hf 0.35 μB. DFT often gives a metal weak moments that the real one lacks, so these may not be real.", "This is the lowest state found from seven collinear starts. On the structure relaxed from parallel spins, rougher runs with fewer k-points give the states these energies in meV per Hf, by the share of Hf–Hf pairs that are opposed: parallel, 0; 1/4 at 3.14 Å and 3/4 at 6.00 Å (0.2 μB on Hf), +11.2; 1/4 at 3.14 Å and 7/12 at 6.00 Å (0.2 μB on Hf), +12.6; no moments, +15.2. With each relaxed and with the full k-points, the best other state lies 10.5 meV per Hf higher.", "Band gap (vdW-DF-cx): none, so it is a metal. The density of states at the Fermi level, averaged over about 0.1 eV, is 0.84 per eV per atom. Its spin polarisation is 36%, in favour of the minority spin."]}, "run_times": {"this_calculation": ["VASP, vdW-DF-cx single point, 10 runs: from 16 s (6 atoms, 6×6×6 k-mesh, light settings) to 2.2 min (12 atoms, 108 k-points, spin-polarised, light settings) on 16 vCPUs, summing to 11 min.", "VASP, vdW-DF-cx single point (24 atoms, 108 k-points, spin-polarised, light settings): 3.3 min on 32 vCPUs (AMD EPYC).", "The learned potential PET-OMat, finite-difference Hessian to precondition DFT's relaxation, 2 runs: 10 s (12 atoms) and 11 s (6 atoms) on 4 vCPUs (AMD EPYC).", "VASP, vdW-DF-cx relaxation, 2 runs (spin-polarised, 3 steps): 1.9 min (6 atoms, 6×6×6 k-mesh) and 13 min (12 atoms, 256 k-points) on 16 vCPUs.", "VASP, vdW-DF-cx single point with band energies (6 atoms, 8×8×8 k-mesh, bands at 51 k-points, spin-polarised): 45 s on 16 vCPUs (AMD EPYC).", "Together these used 8.9 vCPU-hours."]}}